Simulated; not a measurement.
{"formula": "Bi3ScO6", "space_group": "R-3", "property": "point defect", "of": {"defect": "Mg on Sc's site", "site": ["Sc", "3a", 0, 0, 0]}, "method": {"name": "DD-RSH-CAM supercell at one k-point, with the atoms held where r²SCAN left them after a search in PBEsol, and corrected for its size", "program": "VASP 6.6.1, with our DFT code for the band gap and the permittivities, and pydefect 0.10.1 for the correction", "known_error": "Four deep acceptors' levels were 0.4 to 1.2 eV deeper than measured."}, "notes": ["This Mg has no valence electron left to give once the defect's charge is −1, so at +1 the further holes are on the host's atoms. Only the nearest neighbours are listed, so longer bonds may be left out.", "In our tests on nine oxides of Zn, Cd or main-group metals, DD-RSH-CAM's gap was always wider than the measured one, by 0.7 eV on average. So this gap may be too wide, and levels may lie nearer one edge or both than is given.", "The remaining notes are on the crystal's structure and ground state.", "With spin–orbit coupling a gap in r²SCAN is usually too narrow, so it needn't be nearer the real one than the gap without."], "caution": "Some of these results are doubtful; see the notes after them.", "structure": {"cell": {"a": 10.219, "c": 10.647}, "sites": [["Bi", "18f", 0.0488, 0.2577, 0.2023], ["Sc", "3a", 0, 0, 0], ["Sc", "3b", 0, 0, 0.5], ["O", "18f", 0.0213, 0.1723, 0.8767], ["O", "18f", 0.0533, 0.1965, 0.3928]], "relaxed_in": "r²SCAN", "starting_structure": "a calculated one from the Alexandria database"}, "values": {"host_band_gap_eV": 4.06, "stable_charges": null, "transition_levels": [{"charges": "+1/-1", "above_valence_band_eV": null, "below_conduction_band_eV": null}]}, "ground_state": {"method": "r²SCAN", "program": "our DFT code", "energy_above_hull_meV_per_atom": 59, "magnetic_order": "none"}, "notes_on_the_results": {"notes": ["Charges from +1 to −1 were calculated, in a supercell of 60 atoms whose images lie 10.2 Å apart. There, at one mean-value k-point, away from Γ, VASP relaxed ten defect structures with PBEsol, and then, with r²SCAN, the best at each charge that the defect held. A relaxation stops, often at its first step in the second functional, once it is predicted to gain under 4 meV more in the first or 8 meV in the second, and that gain is counted. One that runs out of steps may have up to 50 meV left. The size correction (after Kumagai and Oba) uses a static permittivity of 19 to 36 by axis. Of two sites it is on the one that is lowest at a charge of −1, by 0.47 eV in PBEsol. Its other charges were started only there, and on another site its levels may differ.", "VASP then ran DD-RSH-CAM on two of the defect's structures and on the perfect cell, with the atoms held. Those are the states that were stable in r²SCAN or might become so, and the hybrid hasn't tested any other charge. The valence-band top is the perfect cell's highest level, moved by r²SCAN's step from its k-point to the true top, and the gap of 4.1 eV is DD-RSH-CAM's by our DFT code. These values leave out spin–orbit coupling, which narrows the ground state's gap by 0.24 eV. DD-RSH-CAM's share of exact exchange falls from 100% at short range to 18% at long range, which is the inverse of the crystal's electronic permittivity, and is half way between at 0.4 Å.", "The study in r²SCAN has these doubts. At a charge of +1, but for the move of the valence-band top to HSE06's, holes are bound hardly more deeply than in the perfect crystal, if at all, and may lie on the host. So that charge isn't counted. Whether a charge more positive than 0 is stable isn't known, since that turns on an energy that this method can't give. The hybrid ran only on its structures, so a level beside a charge of +1 isn't settled here either.", "As the Fermi level rises through the gap, the defect's charge seems to go from +1 to −1. (+1/−1) isn't settled: at a charge of 0, the search for a trapped hole found only one that has at most a quarter of its orbital on any one atom, and whose depth this method can't give. Such a carrier can still be a small polaron that one atom shares with its neighbours. By r²SCAN or r²SCAN+rVV10, with the self-interaction taken out, most that we examined had over two thirds of their orbital on seven atoms. Whatever that state's energy, the charges +1 and −1 cross 0.92 eV above the valence-band top and 3.14 eV below the conduction-band bottom, so the acceptor level is at least that deep. The charge of +1 may not be stable at all, since the state at a charge of 0 may lie lower.", "Counting from the valence-band top, the study from r²SCAN's energies, in HSE06's gap of 3.5 eV, has (+1/−1) unsettled at 0.59 eV. Not all of that study's levels are settled.", "At a charge of −1, it has 6 O at 2.12 Å, where Sc had 6 O at 2.12 Å. At a charge of +1, it has 6 O at 2.05 to 2.35 Å, where Sc had 6 O at 2.12 Å.", "The remaining notes are on the crystal's structure and ground state.", "Without spin–orbit coupling, a wide gap in r²SCAN of an oxide of Bi is typically within about 10% of the measured edge of absorption."]}, "run_times": {"this_property": ["Our DFT code, r²SCAN DFPT permittivity and Born charges with their ground state (20 atoms, 54 k-points, further k-points of its own for the field's response): 19 s on 16 vCPUs (AMD EPYC).", "Our DFT code, RPA@r²SCAN dielectric matrix at one q-point with its ground state (20 atoms, 4 k-points, 1,339 empty bands, 150 eV screening cutoff): 23 s on 16 vCPUs (AMD EPYC).", "Our DFT code, DD-RSH-CAM single point (20 atoms, 54 k-points): 1.8 min on 16 vCPUs (AMD EPYC).", "Our DFT code, DD-RSH-CAM's screened stand-in single point with band energies (20 atoms, 54 k-points, bands at 1 k-point): 2.8 min on 16 vCPUs (AMD EPYC).", "Our DFT code, r²SCAN single point (20 atoms, 54 k-points): 15 s on 4 vCPUs (Intel Xeon 6975P-C).", "Our DFT code, HSE06 single point with band energies (20 atoms, 54 k-points, bands at 1 k-point): 1.8 min on 16 vCPUs (AMD EPYC).", "Our DFT code, r²SCAN single point with band energies (20 atoms, 81 k-points, bands at 4 k-points): 17 s on 4 vCPUs (AMD EPYC).", "Our DFT code, r²SCAN DFPT Γ-point phonons, permittivity and Born charges with their ground state (20 atoms, 54 k-points, further k-points of its own for the field's response): 67 s on 16 vCPUs (AMD EPYC).", "pydefect, finite-size charge corrections, 15 runs: 2 to 3 s each on 4 vCPUs, summing to 40 s.", "Its runs, timed or not, include those on the perfect crystal, and the semilocal search for the defect's structures."]}}